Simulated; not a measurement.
{"step": "Si–H + H′₂ → Si–H′ + HH′", "site": "a dangling bond on Si, backed by three Si (a centre of the Pb family)", "place": "0.9 Å into the Si₀.₇₅Ge₀.₂₅ from interface 1, strained Si₀.₇₅Ge₀.₂₅(110) under SiO₂", "stack": "SiO₂ on strained Si₀.₇₅Ge₀.₂₅(110)", "series": ["a molecule that takes the H off one passivated site (at H121, a dangling bond on Si, backed by three Si (a centre of the Pb family)) in a stack of SiO₂ on strained Si₀.₇₅Ge₀.₂₅(110), by the molecule", "the step X–H + H′₂ → X–H′ + HH′ (X is the site's own atom), at the dangling bonds in a stack of SiO₂ on strained Si₀.₇₅Ge₀.₂₅(110)"], "model": "The clean cell has 231 atoms and is 10.9 × 11.5 Å in the plane. It repeats 19 Å of Si₀.₇₅Ge₀.₂₅ and 12 Å of amorphous SiO₂, with no vacuum. In the plane the Si₀.₇₅Ge₀.₂₅ has r²SCAN's lattice constant of Si (a = 5.444 Å). The alloy has its share of Ge in each plane, at random, but its atoms that bond to the film's anions are all Si, and so are those that bear H. Its band edges are those of a 16-atom cell, which in r²SCAN lay within 0.06 eV (about 10% of the gap) of the mean of six random 64-atom ones. The film is one small, fully bonded network of about 2.3 g/cm³, which stands in for the glass. The channel's atoms with one, two and three bonds to O number 10, 1 and 0 at interface 1, and 10, 0 and 0 at interface 2. The cell has the bonds of a model of SiO₂ on Si(110). That is one of 48 networks that were annealed by switching bonds under a model of springs, with six H atoms on chosen sorts of site. The learned potential PET-MAD relaxed the lowest, and r²SCAN chose among eight for a low energy, a clean gap, a small field in the channel and a usual density. The cell was aged until 47 anneals and pushes with PET-MAD proposed nothing that r²SCAN put 0.01 eV lower. r²SCAN then relaxed its atoms and its period. A real interface has many local structures, and this is only one.", "method": "Plane-wave PAW DFT in our DFT code, with waves that fade out about a cutoff of 510 eV and end at 561, the one k-point (¼, ¼, ¼) and 0.01 eV of Gaussian smearing. A model of springs sketched routes for this step, with its possible partners and the sides from which they meet. A learned potential followed those, and proposed 2 routes. The meta-GGA r²SCAN took a single point at each one's top, and relaxed the ends of the lowest 1, with all atoms free in a fixed lattice. It ran a climbing-image nudged elastic band of five inner images on 1 of them. The screened hybrid HSE06 then relaxed that route's ends and band again. The values in the double range-separated hybrid HISS are single points on HSE06's structures. The values in r²SCAN+rVV10 and the GGA RPBE are single points on r²SCAN's structures. The periodic images of each stage's fitted dipole are removed by this study's own model of layered dielectrics. Every functional's start, top and end were solved with a search for lower electronic states. This is one step at one site of one model, and another mechanism can be lower. The energies have no vibrations, tunnelling or temperature.", "known_errors": "Against 10 measured activation energies of H₂'s reaction with dangling bonds and of the H's loss, with zero-point terms, HSE06 was 0.35 eV off on average (16% of their size). That missed our marks, but beat predicting no change between like cases. The others' mean misses were: HISS 0.36 eV (17%), r²SCAN 0.39 eV (18%). At the Si and Ge of a channel, its barriers counted from H₂ in the gas were on average 0.33 eV too low (21%), and its energies to free an H atom 0.48 eV too high (18%). Some of the measured barriers count from H₂ dissolved in the oxide, which could move that first error by 0.1 eV (6%) either way. Those are all in Si, SiGe, SiC or SiO₂, and no other material's, passivant's or step's energy was checked. In 162 cases drawn at random, a wider search from another seed found a top over 0.1 eV lower in r²SCAN for 11, by up to 1.05 eV (65% of its barrier). In 124 cases, VASP's r²SCAN barrier on the same structures differed by 0.01 eV on average (0.9%).", "conventions": "The reaction energy is the end's less the start's. Each is this route's own local minimum, with the reactants or the products side by side, and their lowest form can lie well under it. Atoms keep their numbers in the clean stack, but for added ones and the site's own H, which follow those, and z runs across the layers. Each near atom is given in one periodic image, so a bond may cross the cell's edge. An IAO charge is an atom's charge in our DFT code's intrinsic atomic orbitals.", "bonds_in_HSE06": {"broken": ["Si110–H232", "H233–H234"], "formed": ["Si110–H233", "H232–H234"]}, "barrier_eV": {"HSE06": 2.63, "HISS": 2.82, "r²SCAN": 2.61, "r²SCAN+rVV10": 2.61, "RPBE": 2.54}, "reverse_barrier_eV": {"HSE06": 2.62, "HISS": 2.81, "r²SCAN": 2.59, "r²SCAN+rVV10": 2.59, "RPBE": 2.49}, "reaction_energy_eV": {"HSE06": 0.01, "HISS": 0.01, "r²SCAN": 0.02, "r²SCAN+rVV10": 0.02, "RPBE": 0.04}, "eV over the neutral passivated site alone and H₂ in the gas": {"start": {"HSE06": 0.11, "HISS": 0.08, "r²SCAN": 0.02, "r²SCAN+rVV10": -0.08, "RPBE": 0.3}, "top": {"HSE06": 2.74, "HISS": 2.9, "r²SCAN": 2.63, "r²SCAN+rVV10": 2.53, "RPBE": 2.83}, "end": {"HSE06": 0.12, "HISS": 0.09, "r²SCAN": 0.04, "r²SCAN+rVV10": -0.06, "RPBE": 0.34}}, "agreement_of_the_functionals": {"spread_of_the_barrier": "0.28 eV, or 11% of HSE06's barrier", "all_give_the_reaction_energy_one_sign": true}, "paths": {"HSE06": {"distance_along_it_angstrom": [0.0, 1.48, 3.46, 5.82, 7.81, 9.38, 11.03], "uncorrected_energy_eV": [0.0, 0.08, 0.48, 2.63, 0.15, 0.1, 0.01], "lengths_angstrom": {"Si110–H232": [1.49, 1.49, 1.48, 1.68, 2.85, 3.31, 4.17], "Si110–H233": [4.82, 4.59, 3.44, 1.73, 1.49, 1.49, 1.49], "H232–H234": [3.85, 2.62, 1.74, 1.15, 0.74, 0.74, 0.74], "H233–H234": [0.74, 0.74, 0.74, 0.99, 2.22, 2.81, 3.86]}}, "r²SCAN": {"distance_along_it_angstrom": [0.0, 1.25, 3.28, 5.75, 7.66, 9.68, 11.01], "uncorrected_energy_eV": [0.0, 0.06, 0.45, 2.61, 0.2, 0.1, 0.02], "lengths_angstrom": {"Si110–H232": [1.49, 1.49, 1.49, 1.68, 2.84, 3.4, 4.21], "Si110–H233": [4.84, 4.81, 3.56, 1.74, 1.49, 1.5, 1.49], "H232–H234": [3.85, 2.69, 1.76, 1.15, 0.74, 0.74, 0.74], "H233–H234": [0.74, 0.74, 0.74, 0.99, 2.21, 3.16, 3.89]}}}, "hydrogen's_vibrations_in_r²SCAN": {"moving_atoms_with_all_others_held": ["H232", "H233", "H234"], "harmonic_modes_per_cm": {"start": [107, 185, 298, 353, 391, 592, 621, 2117, 4411], "top": ["1597i", 263, 465, 564, 1104, 1152, 1515, 1860, 2010], "end": [183, 236, 299, 379, 436, 591, 621, 2117, 4428]}, "zero_point_energy_to_add_eV": {"barrier": {"H": -0.009, "D": -0.006}, "reverse_barrier": {"H": -0.022, "D": -0.016}, "reaction_energy": {"H": 0.013, "D": 0.009}}}, "rates": {"about": "Estimates as (kT/h) exp(−barrier/kT), with any zero-point term above, and with no entropy or tunnelling. They are for atoms that already lie as at that end, so the supply of a reactant isn't in them. A barrier under 0.15 eV has none, nor has a path with no top between its ends, or an end that is held or that lies over a dip. The isotope ratio is from the harmonic partition functions of the modes above. An error of 0.1 eV is a factor of 18 at 125 °C, and of 6 at 400 °C.", "forward at 125 °C": {"log10_per_second": {"HSE06": -20.3, "HISS": -22.7, "r²SCAN": -20.0, "r²SCAN+rVV10": -20.0, "RPBE": -19.1}, "spread_in_decades": 3.6, "rate_over_that_with_D_for_every_moving_H": 2.3}, "forward at 400 °C": {"log10_per_second": {"HSE06": -6.5, "HISS": -7.9, "r²SCAN": -6.3, "r²SCAN+rVV10": -6.3, "RPBE": -5.8}, "spread_in_decades": 2.1, "rate_over_that_with_D_for_every_moving_H": 2.1}, "reverse at 125 °C": {"log10_per_second": {"HSE06": -20.0, "HISS": -22.4, "r²SCAN": -19.6, "r²SCAN+rVV10": -19.6, "RPBE": -18.3}, "spread_in_decades": 4.1, "rate_over_that_with_D_for_every_moving_H": 2.4}, "reverse at 400 °C": {"log10_per_second": {"HSE06": -6.3, "HISS": -7.7, "r²SCAN": -6.1, "r²SCAN+rVV10": -6.1, "RPBE": -5.3}, "spread_in_decades": 2.4, "rate_over_that_with_D_for_every_moving_H": 2.2}}, "electrons_in_HSE06": {"gap of Si₀.₇₅Ge₀.₂₅, eV": 0.9, "start": {"iao_charges": {"H232": -0.07, "H233": 0.0, "H234": 0.0, "Si110": 0.02}}, "top": {"iao_charges": {"H232": -0.17, "H233": -0.1, "H234": 0.17, "Si110": 0.24}}, "end": {"iao_charges": {"H232": 0.01, "H233": -0.07, "H234": -0.01, "Si110": 0.02}}}, "ends_in_HSE06": {"start": [{"atom": "H232", "bonds_angstrom": {"Si110": 1.492}}, {"atom": "H233", "bonds_angstrom": {"H234": 0.743}}, {"atom": "H234", "bonds_angstrom": {"H233": 0.743}}, {"atom": "Si110", "bonds_angstrom": {"H232": 1.492, "Si120": 2.341, "Si111": 2.349, "Si99": 2.364}, "bond_angles_degrees": [107.3, 108.6, 109.6, 110.2, 110.4, 110.8]}], "end": [{"atom": "H232", "bonds_angstrom": {"H234": 0.742}}, {"atom": "H233", "bonds_angstrom": {"Si110": 1.492}}, {"atom": "H234", "bonds_angstrom": {"H232": 0.742}}, {"atom": "Si110", "bonds_angstrom": {"H233": 1.492, "Si120": 2.34, "Si111": 2.351, "Si99": 2.364}, "bond_angles_degrees": [107.2, 108.6, 109.3, 110.3, 110.4, 111.0]}]}, "near_atoms_in_HSE06_angstrom": {"start": {"H234": [-3.64, -0.09, 1.29], "H233": [-3.19, 0.5, 1.2], "H232": [-0.18, 0.12, -0.39], "Si110": [0.74, 0.13, -1.56], "O223": [-0.31, 0.06, 2.81], "Si111": [2.08, -1.8, -1.56], "O182": [-0.88, 2.46, 1.9], "O186": [-2.31, 2.31, -0.3], "O197": [-2.51, -2.04, -0.17], "O227": [-0.23, -3.31, 0.0], "Si120": [2.07, 2.06, -1.54], "O222": [-1.44, -2.13, 2.18], "Si99": [-0.59, 0.12, -3.51], "O170": [3.05, -1.87, -0.24], "O179": [3.0, 2.07, -0.17], "Si156": [-1.31, -1.07, 3.4], "Si109": [-3.41, -1.79, -1.52], "O180": [3.23, -0.05, 3.26], "O191": [-2.67, -0.37, 3.92], "Si112": [-4.59, 0.28, -1.6], "Si155": [4.05, -2.73, 0.69], "O167": [-0.68, -1.83, 4.69], "O177": [4.7, -1.7, 1.75], "O161": [5.22, 0.7, -0.42], "O207": [3.28, -3.88, 1.53], "Si132": [4.33, -1.22, 3.24], "O166": [4.92, 2.06, 1.71], "O183": [-4.31, 1.66, 3.71], "O194": [3.65, -2.45, 4.01], "O171": [1.27, -5.38, 2.24], "O160": [-0.14, -4.31, 4.21], "Si138": [-4.06, 0.23, 4.43], "O190": [-5.23, -0.79, 4.01]}, "top, those over 0.1 Å from the start": {"H234": [0.0, 0.0, 0.0], "H233": [-0.72, -0.11, -0.66], "H232": [1.12, 0.14, 0.24], "Si110": [0.82, 0.12, -1.41]}, "end, those over 0.1 Å from the start": {"H234": [1.4, -2.33, 2.12], "H233": [-0.17, 0.13, -0.4], "H232": [1.39, -1.59, 2.17]}}, "run_times": ["r²SCAN relaxation in our DFT code (231 atoms): 51 s on 16 vCPUs (AMD EPYC).", "r²SCAN single point with a search for lower states in our DFT code, 4 runs (231 to 233 atoms): 155 to 238 s each on 16 vCPUs (AMD EPYC, AMD EPYC 9755, Intel Xeon 6975P-C).", "sketches of the reaction's routes from a model of springs: 6 s on 2 vCPUs (AMD EPYC).", "searches for saddles and their ends with a learned potential, and not DFT (233 atoms): 55 s on one shared H100.", "r²SCAN single point in our DFT code, 2 runs (233 atoms): 42 to 205 s each on 16 vCPUs (AMD EPYC, Intel Xeon).", "r²SCAN relaxation of a reaction's end in our DFT code, 2 runs (233 atoms): 174 to 255 s each on 16 vCPUs (AMD EPYC, AMD EPYC 9755).", "r²SCAN elastic band in our DFT code (233 atoms): 1,236 s on 16 vCPUs (AMD EPYC).", "HSE06 relaxation in our DFT code (231 atoms): 279 s on 16 vCPUs (AMD EPYC).", "HSE06 single point with a search for lower states in our DFT code (231 atoms): 31 s on one H200.", "HSE06 relaxation of a reaction's end in our DFT code, 2 runs (233 atoms): 330 to 492 s each on 16 vCPUs (AMD EPYC, Intel Xeon).", "HSE06 elastic band in our DFT code (233 atoms): 4,520 s on 32 vCPUs (Intel Xeon).", "HSE06 single point with a search for lower states in our DFT code, 3 runs (233 atoms): 33 to 40 s each on one H100.", "HISS single point with a search for lower states in our DFT code, 3 runs (233 atoms): 47 to 48 s each on one H100.", "HISS single point with a search for lower states in our DFT code (231 atoms): 48 s on one H200.", "RPBE single point with a search for lower states in our DFT code, 4 runs (231 to 233 atoms): 116 to 149 s each on 16 vCPUs (AMD EPYC, AMD EPYC 9755, Intel Xeon Platinum 8488C).", "r²SCAN+rVV10 single point with a search for lower states in our DFT code, 4 runs (231 to 233 atoms): 125 to 213 s each on 16 vCPUs (AMD EPYC, AMD EPYC 9755, Intel Xeon 6975P-C).", "r²SCAN displacements of hydrogen in our DFT code, 3 runs (233 atoms): 514 to 697 s each on 16 vCPUs (AMD EPYC, Intel Xeon)."]}